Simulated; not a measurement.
{"formula": "AgTaWO6", "space_group": "R3", "property": "second-order optical susceptibility", "method": {"name": "r²SCAN perturbation theory to third order, for the electrons at low frequency with the ions held", "program": "The DFT code, with our own scripts for the figures over directions", "known_error": "In our tests on 17 crystals with gaps over 1.5 eV in r²SCAN, a main entry was typically 15% from the one measured with infrared light and at worst 3 times it, in NaNO₂, and small entries were far rougher."}, "notes": ["The response has local fields but no excitons, and keeps r²SCAN's own gap, which is about 2.2 eV on its k-mesh, though a mesh can miss the band edges.", "d is half of χ⁽²⁾, in Voigt's notation with x along a and z along c. Symmetry, and Kleinman's at low frequency, gives the entries that aren't listed, and all change sign in the inverted crystal.", "A powder's d is Kurtz and Perry's root mean square over orientations, which ignores phase matching. The largest d is a size, without its sign.", "The values leave out spin–orbit coupling.", "The remaining notes are on the crystal's structure and ground state.", "r²SCAN puts Cu's and Ag's filled d levels too high, so such a compound's gap is typically 0.8 to 1.5 eV too narrow, and can close.", "With spin–orbit coupling a gap in r²SCAN is usually too narrow, so it needn't be nearer the real one than the gap without."], "values": {"powder_d_pm_per_V": 19.0, "largest_d_with_pump_and_harmonic_polarised_alike_pm_per_V": 25.8, "light_polarised_for_that_d": "at θ = 56° from z and φ = −13° from x", "d_pm_per_V": {"d33": -16.2, "d31": -13.8, "d11": -9.41, "d22": -8.01}, "refractive_indices_for_light_polarised": {"across c": 2.422, "along c": 2.327}, "miller_ratio_pm_per_V": 0.181}, "structure": {"cell": {"a": 5.444, "c": 13.562}, "sites": [["Ag", "3a", 0, 0, 0], ["Ta", "3a", 0, 0, 0.2574], ["W", "3a", 0, 0, 0.7561], ["O", "9b", 0.0035, 0.462, 0.4923], ["O", "9b", 0.1174, 0.777, 0.329]], "relaxed_in": "r²SCAN", "starting_structure": "a calculated one, made by putting other elements into a structure from the Materials Project or the Crystallography Open Database and relaxing it with the learned potential PET-OMat"}, "ground_state": {"method": "r²SCAN", "program": "dft", "energy_above_hull_meV_per_atom": 26, "magnetic_order": "none"}, "notes_on_the_results": {"notes": ["Miller's ratio is the powder's d over the cube of the mean linear susceptibility. The run bounds its own numerical error at 0.04 pm/V in an entry of d."]}, "run_times": {"this_property": ["r²SCAN DFPT Raman tensors and χ⁽²⁾ with their ground state (9 atoms, 5×5×5 k-mesh, 6×6×6 k-mesh for the density and further k-points of its own for the field's response): 88 s on 16 vCPUs (AMD EPYC)."]}}